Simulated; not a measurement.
{"title": "CCl₄ breaking its C–Cl bond, on bare Ta(110)", "sort": "an etchant's dissociation", "process": "chemical etching, by neutral molecules or atoms in a vacuum, with no ions, light or solvent", "equation": "the surface + CCl₄(g) → CCl (on 4 Ta) + 3 Cl (each on 3 Ta)", "notation": "A star marks an atom that is bound to the rest of the solid, a dot a dangling bond, and (g) one molecule or atom in the gas.", "surface": "bare Ta(110).", "molecules": ["CCl₄, carbon tetrachloride"], "series": [{"series": "A molecule breaks one of its bonds on a bare surface (the surface: bare Ta(110))", "what_changes": "the etchant", "here": "CCl₄"}, {"series": "A molecule breaks one of its bonds on a bare surface (the etchant: CCl₄)", "what_changes": "the surface and its site", "here": "bare Ta(110)"}], "method": {"slab": "The slab was cut from the bulk crystal, with 4 atomic layers. The lowest 2 are held at the bulk's places. For this record DFT relaxed all but the 32 held atoms of the slab's 64 (Ta₆₄), in a periodic cell of 11.41 by 11.41 Å at 109° (1.23 nm²) that is 27.5 Å high.", "dft": "Plane-wave PAW DFT, with a cutoff of 510 eV (around which the plane waves fade out), a 3×3 mesh of k-points shifted from Γ by 0.5 and 0.5 of a step, Gaussian smearing of 0.2 eV and a dipole correction. Each gas is one molecule in a box, at the same cutoff. Structures were converged on r²SCAN+rVV10's own forces, to 0.03 eV/Å unless a doubt says otherwise, by our optimiser, in which a learned potential only chooses the next point. Each energy is then a single point with a search for lower electronic states, magnetic ones included. The values in rev-vdW-DF2 and RPBE are such single points on r²SCAN+rVV10's structures, and not those methods' own minima or saddles. RPBE has no dispersion term, so can put a state that dispersion binds, as it does a large adsorbed molecule, far too high.", "search": "Paths were searched with the potential PET-MAD (PET-MAD-S 1.6, learned from r²SCAN without spin), with D3(BJ) added. From 3 choices of reacting atoms it relaxed 80 poses with the bonds half made, tried to climb from 0 of them to saddles, and drove the bonds from 10 other starts, and found 10 paths, repeats included. The choices were of these sorts: with only Cl drawn to Ta; with Cl drawn to Ta and C to Ta. One of the lowest paths was then tried in DFT. A lower path, or another reaction altogether, may exist. Any barrier between the gas and the path's start wasn't searched for in DFT. Beside those counts, a second search from 22 new starts, with another learned potential, offered DFT no further path. The lowest product was sought from poses of the whole gas, and then by 1075 relaxations in another learned potential, with the fragments set down at random sites or as in like cases' products. DFT relaxed 7 of the forms that those searches gave. The times that are listed leave out those searches' runs on the potentials.", "zero_point_terms": "They are harmonic, from the vibrations of 6 atoms at and around the reacting bonds, with all the others held."}, "known_errors": ["This sort of step hasn't been checked against measurements. Where 17 saddles from the same search were set against experiments, mostly for small molecules on silicon and metals, r²SCAN+rVV10's energy from the gas was off by 0.38 eV on average (70% of their mean size), and too low in 16. In a related check of 14 measured bonds of H, O, Cl and I atoms to metals, r²SCAN+rVV10 overbound by a mean 12% (28% in the four with a halogen), where RPBE erred by 5%.", "In a random 44 steps with a whole barrier, a harder search from another seed moved that by a mean 0.04 eV (3%), and lowered no highest saddle by over 0.05 eV, but in two it found only a barrier 0.3 or 0.5 eV (5 or 48%) higher. Of eight with a partial or stray path, it lowered one by 1.05 eV (75% of those barriers' mean). Of 11 with no barrier, it gave a saddle in one. ", "Energies are electronic ones, extrapolated to no smearing, with no zero-point, thermal or entropy terms and no spin–orbit coupling. They hold for this slab and coverage, and the slab's size wasn't varied for this case."], "doubts": ["Some of these results are doubtful; see the notes after them."], "reacting_bonds": {"mechanism_searched": "One C–Cl bond parts. The halves were drawn towards open atoms of the surface, but are free to end anywhere, or to part further.", "site_and_mechanism": "with only Cl drawn to Ta", "bonds_to_break": ["Cl66–C65"], "pairs_that_the_search_drew_together": ["Ta49–Cl66"]}, "outcome": "No barrier was found along this path. DFT followed it downhill to the reacted state. It starts 0.28 eV below the reactants apart, with the gas's nearest atom 4.2 Å from one of the surface's. The lowest product found with the same fragments as the path's end is another form of CCl (on 4 Ta) + 3 Cl (each on 3 Ta). DFT also met a lower product, in which more of the gas's bonds have parted, for a reaction energy of -14.85 eV in r²SCAN+rVV10. A separate search gave no usable product with just one of the gas's bonds parted.", "values": [{"quantity": "barrier from the path's start to its end", "definition": "No saddle was found, in r²SCAN+rVV10. The other methods didn't test that.", "eV": {"r²SCAN+rVV10": 0.0}}, {"quantity": "reaction energy", "definition": "The energy of the path's end less that of the reactants apart. It's negative where the step releases energy. The product is the minimum in which this path ends, and may not be the lowest.", "eV": {"r²SCAN+rVV10": -11.71, "rev-vdW-DF2": -10.43, "RPBE": -8.83}, "agreement": "The slab's 2 methods with dispersion agree on the sign, and span 1.28 eV, or 11% of r²SCAN+rVV10's value. RPBE, without dispersion, has the same sign as r²SCAN+rVV10.", "zero_point_term_to_add_eV": {"r²SCAN+rVV10": -0.02}}, {"quantity": "reaction energy to the lowest product found", "definition": "The energy of splitting into the same fragments, to the lowest product of a separate search over sites and conformers, which a learned potential proposed and DFT relaxed. No path to that product was calculated. This case's series take this value. In it C65 is bonded to Cl67, Ta50, Ta61, Ta62 and Ta49; Cl66 is bonded to Ta55, Ta60 and Ta56; Cl68 is bonded to Ta54, Ta53 and Ta49; Cl69 is bonded to Ta64, Ta52 and Ta49.", "eV": {"r²SCAN+rVV10": -11.84, "rev-vdW-DF2": -10.55, "RPBE": -9.01}, "agreement": "The slab's 2 methods with dispersion agree on the sign, and span 1.29 eV, or 11% of r²SCAN+rVV10's value. RPBE, without dispersion, has the same sign as r²SCAN+rVV10."}], "states": {"about": "All of these are r²SCAN+rVV10's, unless a key names another method. An atom's number is its place in the cell, and a bonded neighbour is any atom within about 1.3 times the sum of the covalent radii, which at a saddle can be a mere contact. Energies count from the surface before the step, with any arriving gas far away. Where a molecule has no bound empty level, its LUMO is a state of its box. A d band's centre is taken from 10 eV below the Fermi level to 5 eV above. The dipole is the whole cell's, and is positive where its positive end is on top.", "in_order": [{"state": "the surface before the step", "is": "a minimum", "bonded_neighbours_Å": {"Ta49": "10 Ta at 2.78 to 3.29"}, "bader_charges_e": {"Ta49": -0.13}, "work_function_eV": 4.98, "d_band_centres_from_the_fermi_level_eV": {"Ta49": 0.65}, "dipole_e_Å": 0.04}, {"state": "the arriving gas", "is": "a molecule of CCl₄", "lengths_Å": {"Cl66–C65": 1.77}, "bonded_neighbours_Å": {"C65": "Cl67 1.77, Cl68 1.77, Cl66 1.77, Cl69 1.77", "Cl66": "C65 1.77"}, "bader_charges_e": {"C65": 0.54, "Cl66": -0.13}, "homo_lumo_gap_eV": {"r²SCAN+rVV10": 5.31}}, {"state": "the path's start", "is": "no minimum, but the point from which DFT's free relaxation began, as the potential's search placed it", "energy_eV": -0.28, "lengths_Å": {"Cl66–C65": 1.78, "Ta49–Cl66": 4.17}}, {"state": "the path's end", "is": "a minimum", "energy_eV": -11.71, "lengths_Å": {"Cl66–C65": 3.58, "Ta49–Cl66": 2.61}, "bonded_neighbours_Å": {"Ta49": "C65 2.51, Cl68 2.60, Cl66 2.61, 10 Ta at 2.79 to 3.43", "C65": "Cl69 1.79, Ta52 2.10, Ta53 2.11, Ta56 2.49, Ta49 2.51", "Cl66": "Ta54 2.53, Ta50 2.57, Ta49 2.61"}, "bader_charges_e": {"Ta49": 0.62, "C65": -1.05, "Cl66": -0.71, "sum over the atoms from the gas": -3.44}, "work_function_eV": 4.84, "dipole_e_Å": 0.13, "other_bonds_since_the_reactants": "Ta49–C65, Ta49–Cl68, Ta50–Cl66, Ta52–C65, Ta52–Cl67, Ta53–C65, Ta54–Cl66, Ta56–C65 and 4 more formed, and C65–Cl67 and C65–Cl68 parted"}]}, "structures": {"about": "Positions in Å of the reacting groups and the atoms that hold them, with the vacuum along +z. The minima and saddles are r²SCAN+rVV10's. The slab is periodic in its plane, so two bonded atoms may be printed a cell apart.", "the path's start": "Ta49 3.80 5.38 12.87; Ta50 2.85 8.07 12.87; Ta52 4.76 2.68 12.88; Ta53 6.65 5.38 12.88; Ta54 5.71 8.07 12.87; Ta56 7.61 2.69 12.87; Ta61 0.94 5.38 12.88; Ta63 2.86 0.00 12.87; Ta64 1.90 2.69 12.87; C65 2.16 3.93 18.02; Cl66 3.35 4.70 16.96; Cl67 2.36 2.18 17.95; Cl68 0.53 4.36 17.47; Cl69 2.39 4.50 19.68", "the path's end": "Ta49 3.92 5.28 13.03; Ta50 2.79 8.14 12.92; Ta52 4.78 2.63 12.89; Ta53 6.75 5.44 12.86; Ta54 5.72 8.12 12.94; Ta56 7.58 2.72 12.93; Ta61 0.84 5.42 12.91; Ta63 2.75 -0.07 12.92; Ta64 1.85 2.68 13.01; C65 5.80 4.01 14.09; Cl66 4.26 7.18 14.78; Cl67 3.64 1.39 14.77; Cl68 2.21 4.47 14.81; Cl69 6.02 4.08 15.86"}, "notes_on_the_results": {"doubts": ["By the path's end, C65–Cl67 and C65–Cl68 parted too. The search didn't ask for that, and the energies include it."]}, "run_times": ["search for the step's paths with the learned potential PET-MAD and D3(BJ) (69 atoms): 345 s on 16 vCPUs (AMD EPYC).", "starts for a second search with the learned potential PET-MAD and D3(BJ) (69 atoms): 189 s on 8 vCPUs (AMD EPYC).", "searches for saddles and their ends with a learned potential, and not DFT (69 atoms): 4 s on one shared H100.", "r²SCAN+rVV10 relaxation, with the learned potential PET-MAD choosing the steps, 8 runs (64 to 69 atoms): 462 to 5,667 s each on 16 vCPUs (AMD EPYC 9755, Intel Xeon 6975P-C).", "r²SCAN+rVV10 single point, with a search for lower electronic states, 10 runs (64 to 69 atoms): 2,031 to 3,950 s each on 16 vCPUs (AMD EPYC, AMD EPYC 9755, Intel Xeon, Intel Xeon 6975P-C, Intel Xeon Platinum 8488C).", "r²SCAN+rVV10 relaxation of a molecule in the DFT code, with the learned potential PET-MAD choosing the steps (5 atoms): 13 s on 8 vCPUs (AMD EPYC).", "r²SCAN+rVV10 single point of a molecule in the DFT code, with a search for lower electronic states (5 atoms): 16 s on 8 vCPUs (AMD EPYC).", "r²SCAN+rVV10 search for saddles and their ends in the DFT code, with the learned potential PET-MAD choosing the steps (69 atoms): 3,700 s on 16 vCPUs (AMD EPYC).", "rev-vdW-DF2 single point, with a search for lower electronic states, 3 runs (64 to 69 atoms): 1,227 to 2,310 s each on 16 vCPUs (AMD EPYC, AMD EPYC 9755, Intel Xeon).", "RPBE single point, with a search for lower electronic states, 3 runs (64 to 69 atoms): 760 to 1,444 s each on 16 vCPUs (AMD EPYC, AMD EPYC 9755, Intel Xeon).", "rev-vdW-DF2 single point of a molecule in the DFT code, with a search for lower electronic states (5 atoms): 15 s on 8 vCPUs (AMD EPYC).", "RPBE single point of a molecule in the DFT code, with a search for lower electronic states (5 atoms): 16 s on 8 vCPUs (Intel Xeon).", "r²SCAN+rVV10 force constants by finite differences in the DFT code, 2 runs (64 to 69 atoms): 683 to 3,310 s each on 16 vCPUs (Intel Xeon).", "r²SCAN+rVV10 force constants by finite differences in the DFT code (5 atoms): 65 s on 8 vCPUs (AMD EPYC)."]}